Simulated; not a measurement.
{"formula": "La6In2Ge", "space_group": "P-62m", "property": "a calculation that gave no result", "of": {"calculation": "magnetocrystalline anisotropy", "settings": {"functional": "r2SCAN", "self-consistent": false}}, "method": {"name": "magnetocrystalline anisotropy, for the crystal as relaxed in r²SCAN", "program": "dft"}, "notes": ["The remaining notes are on the crystal's structure and ground state.", "r²SCAN can give a metal moments that are too large, or that the real one lacks, and can choose the wrong order."], "structure": {"cell": {"a": 8.71, "c": 4.565}, "sites": [["La", "3f", 0.2538, 0, 0], ["La", "3g", 0.6025, 0, 0.5], ["In", "2c", "1/3", "2/3", 0], ["Ge", "1b", 0, 0, 0.5]], "relaxed_in": "r²SCAN", "starting_structure": "a calculated one from the Alexandria database"}, "ground_state": {"method": "r²SCAN", "program": "dft", "energy_above_hull_meV_per_atom": 11, "magnetic_order": "ferromagnetic"}, "notes_on_the_results": {"notes": ["The anisotropy is not settled, since the spins' response to spin–orbit coupling could not be solved."]}, "run_times": {"this_calculation": ["r²SCAN single point with force-theorem magnetic anisotropy, stopped by an error (9 atoms, 200 k-points, spin-polarised): 2.7 min on 16 vCPUs (Intel Xeon)."]}}